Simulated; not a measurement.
{"formula": "Ca3La3Sn4", "space_group": "Amm2", "property": "magnetic ground state among collinear orders", "method": {"name": "r²SCAN", "program": "dft", "known_error": "On metals with no moment on V to Ni or in an f shell in our tests, it told rightly whether a magnet has a net moment or is an antiferromagnet in 4 of 7, gave moments to 7 of 18 that have no magnetic order, and made weak magnets' moments several times too large. Its competing phases and elements may have used any of our builds. Put on one zero, their energies agreed within 0.13 meV per atom in nine of ten, but about one magnetic run in fifty ended in another state."}, "notes": ["The moments are spins alone, and a site's is that within a sphere whose radius is about 0.4 of its atom's shortest bond.", "A label such as Ca1 counts that element's sites, in the structure's order.", "The values with spin–orbit coupling rest on a further run, with no atom moved and the spins started along c. All the others leave it out."], "caution": "Some of these results are doubtful; see the notes after them.", "values": {"magnetic_order": "ferromagnetic", "kind_of_order_is_decided_in_this_method": false, "net_moment_μB_per_formula_unit": 0.76, "magnetisation_T": 0.027, "site_moments_μB": {"Ca1": 0.03, "Ca2": 0.04, "La2": 0.05}, "spin_polarisation_at_fermi_level_percent": -26, "with_spin_orbit": {"net_spin_moment_μB_per_formula_unit": 1.13}, "without_it_on_the_same_k_points": {"net_spin_moment_μB_per_formula_unit": 1.16}, "list_of_orders": [{"order": "parallel spins", "energy_meV_per_magnetic_atom": 0}, {"order": "no moments", "energy_meV_per_magnetic_atom": 4.9}]}, "structure": {"cell": {"a": 4.762, "b": 11.691, "c": 11.681}, "sites": [["Ca", "2a", 0, 0, 0], ["Ca", "4e", 0.5, 0.249, 0.0766], ["La", "2a", 0, 0, 0.6566], ["La", "4d", 0, 0.174, 0.3268], ["Sn", "2b", 0.5, 0, 0.203], ["Sn", "2b", 0.5, 0, 0.4514], ["Sn", "4e", 0.5, 0.1247, 0.8266]], "relaxed_in": "r²SCAN", "starting_structure": "a calculated one from the Alexandria database"}, "ground_state": {"method": "r²SCAN", "program": "dft", "energy_above_hull_meV_per_atom": 32}, "notes_on_the_results": {"notes": ["By their coarse meshes of k-points, the list's energies can be several meV off.", "The polarisation is averaged over about 0.1 eV, and is negative since it favours the minority spin.", "The magnetic order is undecided, since no order with opposed spins was tried. The values are for parallel spins. DFT often gives a metal weak moments that the real one lacks, so this one's may not be real.", "This is the lowest state found from two collinear starts. The list's distances and energies, per magnetic atom, are from rougher runs with fewer k-points, on the structure relaxed from parallel spins. With the full k-points, and relaxed only where that promised a gain, the best other state lies 4.9 meV per magnetic atom higher. Most of the moment lies outside the spheres of the atoms that count as magnetic, so these energies aren't couplings between those atoms' spins. The atoms that count as magnetic here are 2/3 of the La.", "Its states at the Fermi level have no value with spin–orbit coupling, since the ground state and the further runs with it and without it don't all have the same net moment, which may or may not be the coupling's doing."]}}